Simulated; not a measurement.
{"formula": "Ag2CdBr2Cl2", "space_group": "Pmn2_1", "property": "spin–orbit splittings at the band edges", "method": {"name": "r²SCAN with spin–orbit coupling", "program": "dft", "known_error": "In our tests on 11 semiconductors with no atom heavier than tellurium, r²SCAN's split-off energies were typically 5% under the measured ones (in Carrier and Wei, arXiv:cond-mat/0403409), while its gaps are usually too narrow, and its spin splittings have had only one test against measurement (Sakano et al., arXiv:1205.3005)."}, "notes": ["The bands, and so the gap, were made self-consistent with spin–orbit coupling, with no atom moved.", "Coordinates of k are in the reciprocal axes of the conventional cell.", "The remaining notes are on the crystal's structure and ground state.", "r²SCAN+rVV10 puts Cu's and Ag's filled d levels too high, so such a compound's gap is typically 1 to 2 eV too narrow, and can close."], "caution": "The crystal's structure or ground state is in some doubt; see the notes after the results.", "values": {"r²SCAN_gap_without_the_coupling_eV": 2.04, "r²SCAN_gap_with_the_coupling_eV": 2.03, "valence_top_at": "zone-boundary point k = (0, 0.5, 0)", "conduction_bottom_at": "Γ", "valence_spin_splitting_meV": 0, "valence_spin_splitting_coefficient_α_eV_Å": 0.07, "conduction_spin_splitting_meV": 0, "conduction_spin_splitting_coefficient_α_eV_Å": 0.05}, "structure": {"cell": {"a": 7.669, "b": 7.401, "c": 6.831}, "sites": [["Ag", "4b", 0.1987, 0.1833, 0], ["Cd", "2a", 0, 0.6847, 0.0256], ["Br", "2a", 0, 0.3846, 0.2287], ["Br", "2a", 0, 0.6522, 0.6505], ["Cl", "4b", 0.2625, 0.8573, 0.1349]], "relaxed_in": "r²SCAN+rVV10", "starting_structure": "a calculated one, made by putting other elements into a structure from the Materials Project or the Crystallography Open Database and relaxing it with the learned potential PET-OMat"}, "ground_state": {"method": "r²SCAN+rVV10", "program": "dft", "energy_above_hull_meV_per_atom": 100, "magnetic_order": "none"}, "notes_on_the_results": {"notes": ["Without the coupling, neither edge is a threefold level that lies clear of the other bands, so no split-off energy is given.", "Spins at the valence edge: the band's two branches lie within 1 meV of each other. Near the zone-boundary point k = (0, 0.5, 0) they part by 2αk, with a linear coefficient α of 0.07 eV Å along [1 0 0] and next to nothing across it. The spins keep mostly to one axis, along [0 1 0]. Their component along it makes up 92% of their squared length, with each direction of k weighted by its splitting squared. Rashba's pattern makes up 77% of the spins' squared length, with the same weights.", "Spins at the conduction edge: the band's two branches lie within 1 meV of each other. Near Γ they part by 2αk, with a linear coefficient α of 0.05 eV Å along [1 0 0], under 0.05 along [0 1 0], and next to nothing at right angles to both. The spins circle round the point at right angles to k, in Rashba's pattern. Their component along any one axis makes up at most 65% of their squared length, with each direction of k weighted by its splitting squared. Rashba's pattern makes up 98% of the spins' squared length, with the same weights.", "The remaining notes are on the crystal's structure and ground state.", "The crystal's relaxation moved far from the starting structure."]}, "run_times": {"this_property": ["r²SCAN single point, 2 runs (14 atoms): 23 s (36 k-points) and 44 s (96 k-points) on 4 vCPUs (Intel Xeon).", "r²SCAN single point with band energies, 2 runs (14 atoms, 36 k-points): 26 s (bands at 8 k-points) and 43 s (bands at 35 k-points) on 4 vCPUs (Intel Xeon).", "r²SCAN+SOC single point with band energies (14 atoms, 36 k-points, with a search for the band edges over many further k-points): 2.2 min on 16 vCPUs (Intel Xeon).", "Together these used 44 vCPU-minutes."]}}